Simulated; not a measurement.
{"formula": "KTlCu2Br4", "space_group": "I222", "property": "refractive index and optical absorption", "method": {"name": "r²SCAN with spin–orbit coupling, by independent particles, with the shift that would give HSE06's gap without the coupling, and without excitons, local fields or phonons", "program": "dft", "known_error": "In our tests it missed 15 measured gaps of compounds of Tl, Pb or Bi by 0.4 eV on average, mostly too low, and eight refractive indices were 4% too high."}, "notes": ["Each transition is smeared by 0.1 eV, which limits how well an onset is placed.", "In our tests on five halides of Tl or Pb, HSE06's gap with the coupling was 0.4 to 1.0 eV narrower than the measured one.", "The remaining notes are on the crystal's structure and ground state.", "r²SCAN binds monovalent Cu in halides too weakly against divalent Cu and the metal, by 0.3 to 0.5 eV for each Cu atom in our tests against measurement. So it makes the real CuCl, CuBr and CuI unstable, and halides with less Cu too stable.", "r²SCAN+rVV10 puts Cu's and Ag's filled d levels too high, so such a compound's gap is typically 1 to 2 eV too narrow, and can close.", "With spin–orbit coupling a gap in r²SCAN+rVV10 is usually too narrow, so it needn't be nearer the real one than the gap without."], "structure": {"cell": {"a": 7.757, "b": 7.747, "c": 7.721}, "sites": [["K", "2a", 0, 0, 0], ["Tl", "2c", 0, 0, 0.5], ["Cu", "4j", 0, 0.5, 0.3314], ["Br", "8k", 0.2046, 0.2996, 0.723]], "relaxed_in": "r²SCAN+rVV10", "starting_structure": "a calculated one from the Alexandria database"}, "values": {"refractive_index_at_long_wavelengths": 2.01, "electronic_permittivity": 4.04, "refractive_index_at_589_nm": 2.1, "refractive_index_at_589_nm_by_polarisation": {"along a": 2.09, "along b": 2.11, "along c": 2.09}, "birefringence_at_long_wavelengths": 0.033, "birefringence_at_589_nm": 0.017, "abbe_number": 15, "onset_of_direct_absorption_at_1_per_μm_eV": 3.52, "onset_above_band_gap_eV": 0.33, "onset_of_direct_absorption_at_10_per_μm_eV": 3.8, "direct_absorption_at_589_nm_per_μm": 0, "efficiency_of_an_ideal_solar_cell_0.5_μm_thick_by_direct_absorption_percent": 1.6}, "ground_state": {"method": "r²SCAN+rVV10", "program": "dft", "energy_above_hull_meV_per_atom": 53, "magnetic_order": "none"}, "notes_on_the_results": {"notes": ["Every transition is moved up by 0.97 eV, which without the coupling would make the least direct gap 3.87 eV, as in HSE06. The coupling narrows r²SCAN's least direct gap by 0.68 eV, to 2.22 eV, which the shift makes 3.19 eV. The band gap is taken as 3.19 eV too, since the change in r²SCAN's would leave the one in HSE06 at 3.33 eV, above that direct gap.", "Direct absorption that is under 1 per μm, but can still matter in a thick piece, begins at the least direct gap of 3.19 eV.", "Some polarisation reaches 1 per μm at 3.40 eV, and at 3.69 eV all of them do, a spread of 0.28 eV. By axis, it is first reached at 3.40 eV along a, 3.69 eV along b and 3.47 eV along c.", "Up to 10 eV, the mean ε₂, smoothed by 0.1 eV, has peaks of 2.9 at 4.5 eV and 4.8 at 6.1 eV.", "Sunlight (AM1.5G) offers 1.1 mA/cm² above the band gap of 3.19 eV, of which a film 500 nm thick on a mirror, with no reflection at its front, absorbs 0.6. With only the radiative loss of a perfect absorber with that gap, a film's efficiency would be 1.6%.", "Without the coupling, by the same functional and shift, absorption would reach 1 per μm at 3.87 eV, which is 0.23 eV above its band gap of 3.64 eV; the index at 589 nm would be 2.07; the Abbe number would be 16.8; a film's efficiency would be 0.1%."]}, "run_times": {"this_property": ["r²SCAN single point, 2 runs (8 atoms): 12 s (45 k-points) and 16 s (192 k-points) on 4 vCPUs (Intel Xeon).", "r²SCAN single point with band energies, 2 runs (8 atoms, 45 k-points): 12 s (bands at 19 k-points) and 20 s (bands at 51 k-points) on 4 vCPUs (Intel Xeon).", "HSE06 single point with band energies (8 atoms, 45 k-points, bands at 7 k-points): 12 s on 16 vCPUs (AMD EPYC).", "r²SCAN+SOC single point with band energies (8 atoms, 45 k-points, with a search for the band edges over many further k-points): 9 s on 16 vCPUs (AMD EPYC).", "r²SCAN+SOC single point with independent-particle optics (8 atoms, 4×4×4 k-mesh, 16×16×16 k-mesh for the optics, 172 bands): 12 min on 16 vCPUs (Intel Xeon).", "r²SCAN single point with independent-particle optics (8 atoms, 4×4×4 k-mesh, 16×16×16 k-mesh for the optics, 86 bands): 3.3 min on 16 vCPUs (Intel Xeon).", "r²SCAN single point with independent-particle optics (8 atoms, 72 k-points, 36-point k-mesh for the optics, 86 bands, k·p interpolation between the k-points): 43 s on 4 vCPUs (Intel Xeon).", "Together these used 4.3 vCPU-hours."]}}